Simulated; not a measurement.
{"formula": "AgTaO(SeO3)2", "space_group": "Cmcm", "property": "phonon spectrum", "method": {"name": "harmonic phonons by finite displacements in r²SCAN+rVV10", "program": "Our DFT code for the forces and phonopy 4.13 for the interpolation, with our own scripts for the force constants and sums", "known_error": "In our tests of r²SCAN, 11 of 136 crystals with a measured structure had an imaginary mode, and in 7 crystals whose lowest mode was at 20i to 73i cm⁻¹, VASP's lay within 9 cm⁻¹ of it."}, "notes": ["The LO–TO splitting is from Born charges and ε∞ found by perturbation theory in our DFT code with r²SCAN.", "The zone's boundary is listed only where a wave doubles the cell.", "A negative frequency is an imaginary one.", "Wavevectors q are in the reciprocal axes of the conventional cell.", "The values leave out spin–orbit coupling.", "The remaining notes are on the crystal's structure and ground state.", "r²SCAN+rVV10 puts Cu's and Ag's filled d levels too high, so such a compound's gap is typically 0.8 to 1.5 eV too narrow, and can close.", "With spin–orbit coupling a gap in r²SCAN+rVV10 is usually too narrow, so it needn't be nearer the real one than the gap without."], "caution": "Some of these results are doubtful; see the notes after them.", "values": {"has_imaginary_modes": null, "highest_frequency_cm-1": 947, "optical_frequencies_at_gamma_cm-1": [29, 48, 49, 57, 58, 61, 74, 77, 79, 99, 117, 129, 131, 137, 139, 143, 167, 170, 173, 179, 180, 199, 210, 213, 214, 216, 230, 255, 273, 276, 279, 280, 301, 320, 360, 362, 362, 368, 381, 384, 387, 393, 393, 416, 419, 429, 429, 438, 481, 483, 575, 586, 636, 683, 686, 686, 699, 797, 828, 851, 862, 879, 947], "frequencies_at_zone_boundary_cm-1": {"q = (1, 0, 0)": [-4, 26, 42, 43, 49, 59, 63, 74, 74, 78, 84, 90, 104, 110, 116, 146, 147, 149, 150, 150, 156, 161, 175, 191, 205, 211, 212, 222, 222, 230, 258, 270, 271, 281, 294, 306, 334, 347, 352, 368, 372, 391, 399, 406, 407, 409, 413, 422, 431, 438, 443, 481, 489, 595, 602, 619, 672, 680, 690, 698, 832, 834, 847, 867, 909, 940], "q = (1/2, 1/2, 0)": [33, 34, 38, 38, 47, 52, 54, 69, 72, 80, 87, 88, 104, 119, 124, 127, 137, 146, 149, 157, 175, 175, 177, 183, 194, 208, 208, 210, 225, 237, 254, 265, 274, 277, 295, 302, 330, 353, 354, 365, 383, 384, 386, 386, 404, 411, 414, 417, 430, 432, 454, 481, 487, 579, 600, 627, 667, 678, 710, 735, 816, 847, 861, 863, 895, 942], "q = (0, 0, 1/2)": [39, 39, 42, 42, 69, 69, 69, 69, 78, 78, 96, 96, 109, 109, 136, 136, 143, 143, 161, 161, 171, 171, 179, 179, 216, 216, 225, 225, 235, 235, 266, 266, 267, 267, 290, 290, 342, 342, 360, 360, 370, 370, 392, 392, 405, 405, 410, 410, 424, 424, 449, 449, 612, 612, 647, 647, 686, 686, 729, 729, 831, 831, 855, 855, 915, 915], "q = (1, 0, 1/2)": [40, 40, 43, 43, 66, 66, 72, 72, 78, 78, 91, 91, 112, 112, 138, 138, 150, 150, 156, 156, 175, 175, 186, 186, 214, 214, 223, 223, 224, 224, 251, 251, 274, 274, 288, 288, 346, 346, 369, 369, 378, 378, 400, 400, 406, 406, 412, 412, 430, 430, 443, 443, 608, 608, 631, 631, 676, 676, 694, 694, 838, 838, 845, 845, 921, 921], "q = (1/2, 1/2, 1/2)": [42, 42, 48, 48, 54, 54, 61, 61, 75, 75, 99, 99, 129, 129, 138, 138, 150, 150, 159, 159, 172, 172, 176, 176, 200, 200, 222, 222, 236, 236, 255, 255, 268, 268, 294, 294, 345, 345, 365, 365, 378, 378, 389, 389, 404, 404, 419, 419, 424, 424, 447, 447, 609, 609, 638, 638, 683, 683, 695, 695, 837, 837, 854, 854, 917, 917]}, "dispersion_cm-1": {"(ζ, 0, 0)": {"ζ = 0": [0, 0, 0, 29, 48, 49, 57, 59, 61, 74, 77, 79, 99, 117, 129, 131, 138, 139, 143, 167, 170, 173, 179, 180, 199, 213, 214, 216, 228, 230, 255, 273, 279, 280, 301, 320, 325, 360, 362, 368, 381, 384, 387, 387, 393, 416, 419, 429, 429, 429, 438, 481, 483, 575, 586, 636, 683, 686, 699, 729, 797, 828, 862, 879, 883, 947], "ζ = 1/2*": [26, 28, 38, 41, 48, 54, 59, 63, 65, 67, 81, 85, 101, 114, 127, 134, 143, 145, 145, 164, 164, 169, 174, 187, 197, 203, 214, 216, 228, 246, 255, 263, 273, 282, 298, 317, 328, 353, 355, 367, 374, 391, 396, 397, 399, 413, 417, 422, 430, 438, 439, 481, 486, 585, 592, 630, 678, 681, 696, 709, 814, 830, 863, 864, 902, 943], "ζ = 1": [-4, 26, 42, 43, 49, 59, 63, 74, 74, 78, 84, 90, 104, 110, 116, 146, 147, 149, 150, 150, 156, 161, 175, 191, 205, 211, 212, 222, 222, 230, 258, 270, 271, 281, 294, 306, 334, 347, 352, 368, 372, 391, 399, 406, 407, 409, 413, 422, 431, 438, 443, 481, 489, 595, 602, 619, 672, 680, 690, 698, 832, 834, 847, 867, 909, 940]}, "(0, ζ, 0)": {"ζ = 0": [0, 0, 0, 29, 48, 52, 57, 58, 61, 74, 77, 83, 99, 117, 129, 131, 137, 143, 147, 167, 173, 179, 180, 184, 199, 210, 213, 214, 225, 230, 255, 273, 276, 279, 288, 301, 320, 360, 362, 362, 368, 381, 387, 393, 393, 410, 416, 419, 429, 429, 460, 481, 483, 575, 586, 636, 683, 686, 686, 797, 826, 851, 853, 862, 879, 947], "ζ = 1/2*": [21, 38, 40, 43, 47, 52, 53, 57, 74, 78, 82, 88, 113, 120, 128, 131, 135, 135, 156, 167, 170, 172, 177, 185, 193, 207, 212, 214, 221, 237, 256, 265, 274, 281, 283, 302, 330, 354, 355, 367, 378, 381, 391, 392, 403, 411, 411, 418, 428, 431, 455, 482, 487, 582, 594, 629, 671, 678, 710, 730, 832, 841, 857, 865, 893, 943], "ζ = 3/4*": [-16, 32, 45, 47, 53, 57, 68, 68, 70, 79, 86, 96, 98, 102, 137, 138, 142, 146, 153, 160, 161, 162, 175, 191, 195, 207, 214, 220, 221, 231, 260, 266, 272, 280, 297, 298, 333, 349, 353, 371, 371, 389, 398, 398, 406, 408, 410, 425, 427, 435, 450, 482, 488, 591, 600, 623, 674, 675, 695, 712, 832, 834, 851, 867, 905, 941], "ζ = 1": [-4, 26, 42, 43, 49, 59, 63, 74, 74, 78, 84, 90, 104, 110, 116, 146, 147, 149, 150, 150, 156, 161, 175, 191, 205, 211, 212, 222, 222, 230, 258, 270, 271, 281, 294, 306, 334, 347, 352, 368, 372, 391, 399, 406, 407, 409, 413, 422, 431, 438, 443, 481, 489, 595, 602, 619, 672, 680, 690, 698, 832, 834, 847, 867, 909, 940]}, "(0, 0, ζ)": {"ζ = 0": [0, 0, 0, 31, 48, 49, 58, 61, 63, 74, 77, 79, 100, 117, 131, 137, 139, 143, 167, 170, 172, 173, 179, 180, 210, 213, 214, 216, 227, 230, 255, 273, 276, 279, 280, 301, 330, 360, 362, 362, 368, 384, 387, 393, 393, 401, 416, 419, 429, 429, 438, 481, 575, 577, 636, 683, 686, 686, 699, 795, 797, 828, 851, 862, 879, 947], "ζ = 1/4*": [28, 31, 34, 52, 53, 54, 57, 73, 76, 78, 87, 89, 100, 112, 127, 131, 139, 148, 166, 169, 171, 176, 177, 180, 211, 216, 216, 220, 223, 248, 249, 268, 274, 277, 282, 298, 333, 353, 361, 361, 364, 382, 390, 390, 400, 402, 412, 420, 423, 428, 438, 468, 587, 603, 631, 674, 686, 686, 707, 761, 823, 830, 852, 860, 888, 939], "ζ = 1/2": [39, 39, 42, 42, 69, 69, 69, 69, 78, 78, 96, 96, 109, 109, 136, 136, 143, 143, 161, 161, 171, 171, 179, 179, 216, 216, 225, 225, 235, 235, 266, 266, 267, 267, 290, 290, 342, 342, 360, 360, 370, 370, 392, 392, 405, 405, 410, 410, 424, 424, 449, 449, 612, 612, 647, 647, 686, 686, 729, 729, 831, 831, 855, 855, 915, 915]}}, "density_of_states": {"bin_width_cm-1": 50, "percent_of_modes": [6, 12, 8, 11, 9, 8, 3, 10, 10, 2, 0, 2, 4, 4, 2, 0, 3, 3, 2], "percent_imaginary": "<0.1"}, "mean_frequency_cm-1": null, "zero_point_energy_meV_per_atom": null, "vibrational_entropy_J_per_K_mol_atoms": null, "isochoric_heat_capacity_J_per_K_mol_atoms": null}, "structure": {"cell": {"a": 10.675, "b": 7.766, "c": 7.28}, "sites": [["Ag", "4a", 0, 0, 0], ["Ta", "4b", 0, 0.5, 0], ["Se", "8g", 0.2128, 0.2368, 0.25], ["O", "4c", 0, 0.5838, 0.25], ["O", "8g", 0.1469, 0.0425, 0.25], ["O", "16h", 0.1317, 0.3291, 0.0656]], "relaxed_in": "r²SCAN+rVV10", "starting_structure": "a measured one from the Crystallography Open Database"}, "ground_state": {"method": "r²SCAN+rVV10", "program": "our DFT code", "energy_above_hull_meV_per_atom": 0, "magnetic_order": "none"}, "notes_on_the_results": {"notes": ["The force constants are from frozen waves at 6 distinct wavevectors, on a superlattice that is at least 13 Å across. One more wave was calculated, where the interpolation was imaginary.", "It isn't settled whether any mode is imaginary. The lowest calculated mode is 11i cm⁻¹ at q = (0, 2/3, 0). That mode's stiffness is within the calculation's noise of zero. It has 53% of its kinetic energy on O, 36% on Se and 11% on Ag. O moves furthest.", "The optical frequencies at Γ are without the shift of the longitudinal modes, which takes none above the highest.", "The sums over the modes don't count as values, since they need every mode to be real, which is in doubt. With every imaginary mode taken as a real one of the same size, the sums over the zone give a mean frequency of 337 cm⁻¹, a zero-point energy of 62.7 meV per atom, and at 298 K an entropy of 24.4 and a heat capacity of 19.4 J/(K·mol of atoms).", "The dispersion's lines are in the reciprocal axes of the conventional cell, and run from Γ up to the wave that doubles the primitive cell. A point with * is interpolated, which is least sure for the lowest branches, and can make a real mode imaginary. At ζ = 0 the longitudinal modes have their shift for that direction. A mode with * that lies below the lowest calculated one may be the interpolation's own error. Here the interpolation may well make the lowest modes too soft."]}, "run_times": {"this_property": ["Our DFT code, r²SCAN+rVV10 single point, 2 runs (22 atoms): 22 s (4×4×4 k-mesh) and 23 s (72 k-points) on 4 vCPUs (AMD EPYC).", "Our DFT code, r²SCAN+rVV10 single point, 111 runs: from 10 s (22 atoms, 4×4×4 k-mesh) to 57 s (66 atoms, 24 k-points) on 16 vCPUs, summing to 57 min.", "Our DFT code, r²SCAN DFPT permittivity and Born charges with their ground state (22 atoms, 48 k-points, further k-points of its own for the field's response): 30 s on 16 vCPUs (AMD EPYC).", "phonopy, phonon spectrum and thermal properties from given force constants (22 atoms): 5 s on 4 vCPUs (AMD EPYC).", "phonopy, phonon density of states from given force constants (22 atoms): 2 s on 4 vCPUs (AMD EPYC).", "phonopy, phonon dispersion from given force constants (22 atoms): 2 s on 4 vCPUs (AMD EPYC).", "Together these used 15 vCPU-hours."]}}